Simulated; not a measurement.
{"formula": "IrTlPbH6", "space_group": "P3m1", "property": "Mössbauer parameters", "of": {"nucleus": "193Ir"}, "method": {"name": "r²SCAN", "program": "dft", "known_error": "These runs use's own PAW data, which differ from the ground state's."}, "notes": ["Spin–orbit coupling is left out, which can move the gradients at and beside Ir, Tl and Pb. In our tests it moved some heavy elements' by next to nothing, and Bi's in Bi₂Se₃ by over half.", "The remaining notes are on the crystal's structure and ground state.", "The gap in r²SCAN is typically 20 to 30% too narrow, by our tests.", "With spin–orbit coupling a gap in r²SCAN is usually too narrow, so it needn't be nearer the real one than the gap without."], "values": {"sites": {"Ir": {"isomer_shift_mm_per_s": 0.48, "quadrupole_splitting_mm_per_s": -1.58, "Vzz_1e21_V_per_m2": -10.3, "asymmetry": 0, "Vzz_axis": "along c"}}}, "structure": {"cell": {"a": 5.007, "c": 5.516}, "sites": [["Ir", "1a", 0, 0, 0], ["Tl", "1b", "1/3", "2/3", 0.3449], ["Pb", "1c", "2/3", "1/3", 0.8129], ["H", "3d", 0.158, 0.842, 0.8305], ["H", "3d", 0.8466, 0.1534, 0.1848]], "relaxed_in": "r²SCAN", "starting_structure": "a calculated one from the Alexandria database"}, "ground_state": {"method": "r²SCAN", "program": "dft", "energy_above_hull_meV_per_atom": 0, "magnetic_order": "none"}, "notes_on_the_results": {"notes": ["The parameters are for atoms at rest. Velocities are for the γ ray of 73 keV. The splitting has the sign of eQVzz, for the ground level's tabulated quadrupole moment Q of +751 mb (Stone, IAEA, INDC(NDS)-0833, 2021).", "By Löwdin's projections in the DFT code, Ir's d orbitals hold 7.97 electrons, and dxy + dx²−y² − (dxz + dyz)/2 − dz² is −0.09, with z along the axis of Vzz. These counts move charge from anions to cations, so they compare only between sites with like neighbours, and to about 0.03 electron. A positive imbalance makes Vzz more positive, but uneven p orbitals, which aren't counted, often outweigh it.", "The isomer shift is against Ir metal, from the density at the nucleus by a straight line that is fitted to the measured shifts of 7 sites. So few sites make the known error itself unsure, and five of them are complex ions, which we calculated in salts of our own choice."]}, "run_times": {"this_property": ["r²SCAN single point with electric field gradients (9 atoms, 448 k-points): 14 s on 4 vCPUs (Intel Xeon).", "r²SCAN single point (9 atoms, 448 k-points): 14 s on 4 vCPUs (Intel Xeon).", "Together these used 1.9 vCPU-minutes."]}}